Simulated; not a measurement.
{"material": "amorphous Ta₂O₅", "defect": "interstitial Br", "method": "These results are calculated by density functional theory, in the hybrid HSE06 unless a key names another functional. The film is modelled by 6 periodic cells, with no surface, which were chosen from 8 for a low energy and a wide gap. First the learned potential PET-MAD-S 1.6 quenched them from the melt at about 70 K/ps, with springs to keep hot anions from pairing. r²SCAN then aged each by keeping whichever of over 100 local disturbances lowered it, and r²SCAN+rVV10 relaxed it to zero stress. Plain r²SCAN then relaxed its atoms once more. Each site is a random hollow of a cell. The film only relaxes about the defect, and isn't melted or annealed with it, so an impurity that was there during growth may be bonded otherwise. The search can move the defect by a bond or more, and to another place at each charge. Our plane-wave PAW DFT code relaxed each charge at fixed volume and spin, first in r²SCAN (500 eV) from distorted starts and from the neighbouring charges' structures, and then in HSE06 (450 eV) from the best of those, at Γ. Spin–orbit coupling and zero-point motion are left out. Charged cells have Kumagai and Oba's correction, and vertical levels that of Gake et al., both in our own code, with the film's dielectric constants from perturbation theory in r²SCAN, at Γ in one to three of its cells.", "known_error": "In our tests, mostly on vacancies, H and main-group guests in oxides and nitrides, a site's thermodynamic level in HSE06 moved by 0.05 eV in VASP at the same structures (root mean square), by 0.2 in a cell four times as large, and by 0.2 with 60% more starts, which moved a mean of six sites by 0.1. Most hardly moved, and a few by 1 eV or more. Those starts moved HSE06's vertical levels by 0.4 eV, and formation energies in both HSE06 and r²SCAN by 0.2, apart from two sites in Si₃N₄. Where we compared them, HSE06's gaps of such cells lay from about 1.5 eV under measured ones (SiO₂ and AlN) to about 1 over (Nb₂O₅), so whether a level near an edge is in a real film's gap isn't settled.", "check_against_measurements": "In HSE06, eleven vertical levels in amorphous oxides were 0.9 eV from measured absorption, photoemission and detrapping energies (root mean square), which misses our bar of 0.6, though an absorption also has the attraction that these leave out. The error in a change was 1.2 eV, against 2.1 for predicting none. HSE06's thermodynamic levels in two silicate glasses failed against redox potentials in melts: under 80% of pairs were in order, and changes were worse than predicting none. A melt compensates each charge and these cells don't, and the errors follow the defect's charge, by about 1 eV for each unit.", "definitions": "A level is the Fermi level at which two relaxed charges are equal in energy, whatever barrier lies between them. A vertical level keeps the atoms of its first charge, and has no attraction between electron and hole. Each method's edges are its own highest filled and lowest empty levels of the same cell with nothing added. They can be tail states, and they and the film's own traps can lie on the miscoordinated atoms that a fast quench leaves. U is the level at which a charge gains an electron less that at which it loses one. It is given only at sites where every carrier is on or beside the defect, so its mean needn't be the difference of the mean levels. A carrier counts as spread if under about half of it lies in a sphere of 15 atoms' volume. So small a cell can't hold a shallow, hydrogen-like state. A state with no unpaired electron is spin-restricted. Each method has its own state of each charge, which is the lowest that it found, except that one with a spread carrier has to be 0.7 eV lower to count, and one with a carrier trapped elsewhere 0.5 eV. Charges that weren't tried can be lower, as the film itself can trap further carriers. A bond is any contact within 0.45 Å of the covalent radii's sum that no third atom bridges at over 80°. Formation energies have the Fermi level at the method's own valence edge, and exchange atoms with solid Br₂. They leave out what the glass itself gained, where undoing the defect shows a gain. An atom's spin or share is that in its Voronoi cell.", "charges_tried": ["+1", "0", "−1"], "site": "4 of 6", "place_angstrom": [9.11, 5.96, 6.72], "the_host_cells_atoms_by_number_of_bonds_in_r2scan": {"O": {"2": 60, "3": 15}, "Ta": {"4": 1, "5": 14, "6": 14, "7": 1}}, "structure_before_relaxing_made_from_the_r2scan_host": {"lattice_angstrom": [[11.385, -0.149, 0.019], [-0.15, 11.592, -0.033], [0.018, -0.032, 11.585]], "positions_angstrom": {"O1": [10.08, 2.67, 7.03], "O2": [6.6, 0.81, 3.03], "O3": [1.36, 6.99, 7.25], "O4": [3.78, 0.42, 7.86], "O5": [0.48, 7.33, 9.8], "O6": [8.26, 4.22, 11.68], "O7": [0.49, 2.14, 9.58], "O8": [6.89, 9.37, 9.47], "O9": [7.6, 3.61, 7.08], "O10": [2.51, 10.36, 0.51], "O11": [4.69, 9.65, 7.81], "O12": [7.02, 8.35, 1.96], "O13": [11.04, 9.82, 5.12], "O14": [7.84, -1.3, 3.63], "O15": [6.18, 9.3, 5.57], "O16": [6.3, 3.47, 1.63], "O17": [4.39, 12.11, 4.33], "O18": [3.3, 6.65, 11.03], "O19": [7.62, 5.57, 5.23], "O20": [2.9, 8.93, 9.8], "O21": [3.16, 3.26, 3.51], "O22": [10.96, 4.2, 2.57], "O23": [5.86, 11.61, 6.14], "O24": [5.0, 9.76, 3.15], "O25": [5.49, 5.91, 6.39], "O26": [0.71, 3.21, 4.6], "O27": [2.99, 5.38, 8.45], "O28": [10.39, 6.23, 0.28], "O29": [1.05, 8.03, 0.74], "O30": [7.23, 1.32, 10.94], "O31": [9.91, 0.61, 10.91], "O32": [1.83, 5.92, 3.08], "O33": [3.13, 7.97, 2.15], "O34": [2.7, 1.44, 5.53], "O35": [10.83, 11.57, 8.2], "O36": [8.93, 3.02, 9.53], "O37": [5.44, 6.15, 1.56], "O38": [9.92, 4.56, 5.12], "O39": [10.57, 9.06, 7.38], "O40": [4.81, 8.71, 12.05], "O41": [4.74, -0.13, -0.85], "O42": [8.76, 2.34, 4.22], "O43": [1.4, 4.73, 10.34], "O44": [5.26, 4.44, 10.68], "O45": [5.44, 7.28, 4.06], "O46": [7.19, 8.03, 7.38], "O47": [10.53, 6.99, 5.65], "O48": [8.61, 5.39, 2.57], "O49": [8.7, 2.24, 1.59], "O50": [7.46, 10.57, 0.38], "O51": [10.63, 3.26, 0.09], "O52": [1.69, 3.47, 1.33], "O53": [5.51, 6.9, 9.08], "O54": [4.97, 2.94, 6.67], "O55": [10.93, 4.89, 8.23], "O56": [8.29, 5.77, 8.56], "O57": [1.56, 8.15, 4.63], "O58": [6.59, 11.63, 8.61], "O59": [1.82, 9.71, 7.11], "O60": [1.99, 11.42, 9.68], "O61": [3.05, 2.33, 10.8], "O62": [9.18, 7.98, 10.01], "O63": [1.12, 0.97, 0.16], "O64": [9.67, 8.7, 1.1], "O65": [7.14, 6.5, 11.04], "O66": [0.72, 9.73, 2.76], "O67": [3.63, 1.03, 1.75], "O68": [6.24, 3.42, 4.28], "O69": [1.26, 0.86, 3.19], "O70": [10.63, 0.6, 5.22], "O71": [8.32, 10.63, 6.8], "O72": [10.82, 6.96, 3.08], "O73": [11.19, 9.85, 10.6], "O74": [8.25, 7.74, 4.51], "O75": [9.77, 11.05, 2.4], "Ta76": [10.14, 10.75, 6.67], "Ta77": [4.39, 1.2, 6.33], "Ta78": [9.17, 4.08, 8.09], "Ta79": [6.02, 10.81, 4.24], "Ta80": [3.07, 0.58, 0.01], "Ta81": [1.41, 4.15, 3.03], "Ta82": [7.3, 2.46, 2.95], "Ta83": [11.18, 10.98, 3.55], "Ta84": [1.27, 3.03, 11.06], "Ta85": [6.26, 4.25, 5.96], "Ta86": [4.24, 5.78, 9.75], "Ta87": [8.92, 2.14, 11.29], "Ta88": [6.42, 4.98, 0.48], "Ta89": [9.8, 4.78, 1.17], "Ta90": [3.02, 1.44, 3.56], "Ta91": [6.43, 11.18, 10.41], "Ta92": [1.08, 5.91, 8.8], "Ta93": [5.16, 7.96, 2.25], "Ta94": [10.33, 2.7, 5.2], "Ta95": [8.29, 9.75, 1.81], "Ta96": [1.19, 7.81, 2.8], "Ta97": [0.49, 8.29, 6.22], "Ta98": [10.72, 8.1, 11.14], "Ta99": [2.96, 10.22, 8.42], "Ta100": [6.54, 9.98, 7.49], "Ta101": [7.51, 7.32, 9.38], "Ta102": [2.94, 8.55, 11.71], "Ta103": [0.22, 0.26, 10.04], "Ta104": [6.63, 7.31, 5.51], "Ta105": [9.4, 6.22, 4.26], "Br106": [9.11, 5.96, 6.72]}}, "gap_in_hse06_ev": 5.05, "gap_in_r2scan_ev": 3.94, "levels": [{"charges": "+1/0", "above_valence_edge_in_hse06_ev": 3.38, "below_conduction_edge_in_hse06_ev": 1.67, "above_valence_edge_in_r2scan_ev": 2.45}, {"charges": "0/−1", "above_valence_edge_in_hse06_ev": 1.67, "below_conduction_edge_in_hse06_ev": 3.39, "above_valence_edge_in_r2scan_ev": 0.9}, {"charges": "+1/−1", "above_valence_edge_in_hse06_ev": 2.52, "below_conduction_edge_in_hse06_ev": 2.53, "above_valence_edge_in_r2scan_ev": 1.68}], "vertical_levels": [{"from_charge": "0", "to_charge": "+1", "above_valence_edge_in_hse06_ev": 1.14, "below_conduction_edge_in_hse06_ev": 3.91}, {"from_charge": "0", "to_charge": "−1", "above_valence_edge_in_hse06_ev": 4.11, "below_conduction_edge_in_hse06_ev": 0.94}, {"from_charge": "−1", "to_charge": "0", "above_valence_edge_in_hse06_ev": 0.45, "below_conduction_edge_in_hse06_ev": 4.6}], "u_by_charge_in_hse06_ev": {"0": -1.72}, "states_in_hse06": [{"charge": "+1", "unpaired_electrons": 0, "carriers": "on or beside the defect", "lowest_of_the_charges_tried_at_fermi_levels": "below 2.52 eV", "formation_energy_in_r2scan_ev": 0.16, "correction_included_in_hse06_ev": 0.25, "bonds_of_the_added_Br": "O at 1.82 Å", "new_bonds_between_anions": ["O47–Br106 at 1.82 Å"], "unpaired_electrons_tried_in_either_method": [0, 2], "starts": {"HSE06": 1, "r²SCAN": 17}, "largest_force_ev_per_angstrom": 0.025, "relaxed_positions_of_atoms_that_moved_over_0.15_angstrom": {"O1": [10.17, 2.88, 6.97], "O2": [6.58, 0.71, 2.91], "O3": [1.13, 6.83, 7.19], "O9": [7.73, 3.74, 6.96], "O19": [7.4, 5.48, 4.84], "O22": [10.91, 4.34, 2.42], "O26": [0.6, 3.19, 4.44], "O28": [10.41, 6.22, 0.12], "O34": [2.81, 1.62, 5.52], "O36": [8.78, 2.82, 9.45], "O38": [9.83, 4.57, 4.81], "O43": [1.61, 4.74, 10.39], "O48": [8.51, 5.5, 2.29], "O54": [5.08, 2.93, 6.79], "O55": [10.93, 4.71, 8.7], "O56": [8.22, 5.71, 8.74], "O59": [1.96, 9.57, 7.11], "O68": [6.15, 3.13, 4.34], "Ta89": [9.81, 4.77, 0.96], "Ta97": [0.68, 8.36, 6.23], "Ta105": [9.26, 6.16, 3.95], "Br106": [9.47, 6.58, 6.99]}}, {"charge": "0", "unpaired_electrons": 1, "carriers": "on or beside the defect", "formation_energy_in_r2scan_ev": 2.62, "bonds_of_the_added_Br": "O at 2.27, Ta at 2.72, Ta at 3.21 Å", "atoms_with_most_spin": [{"atom": "Br106", "spin": 0.48}, {"atom": "O47", "spin": 0.35, "from_the_added_atom_angstrom": 2.3, "bonds": "Ta at 1.92, Ta at 2.04, Br at 2.27 Å"}, {"atom": "O56", "spin": 0.14, "from_the_added_atom_angstrom": 2.6, "bonds": "Ta at 1.94, Ta at 1.98 Å"}], "unpaired_electrons_tried_in_either_method": [1], "starts": {"HSE06": 1, "r²SCAN": 19}, "largest_force_ev_per_angstrom": 0.037, "relaxed_positions_of_atoms_that_moved_over_0.15_angstrom": {"O1": [10.17, 2.93, 6.98], "O3": [1.13, 6.79, 7.14], "O9": [7.72, 3.72, 6.98], "O13": [11.19, 9.9, 5.12], "O19": [7.42, 5.48, 4.84], "O22": [10.95, 4.28, 2.41], "O28": [10.44, 6.22, 0.1], "O34": [2.81, 1.62, 5.51], "O36": [8.81, 2.81, 9.47], "O38": [9.86, 4.56, 4.79], "O39": [10.7, 9.06, 7.29], "O43": [1.61, 4.73, 10.36], "O44": [5.26, 4.49, 10.85], "O46": [7.03, 7.99, 7.47], "O47": [10.69, 7.1, 5.25], "O48": [8.57, 5.52, 2.33], "O53": [5.45, 6.87, 9.26], "O54": [5.07, 2.94, 6.78], "O55": [10.9, 4.74, 8.73], "O56": [8.03, 5.55, 8.98], "O59": [1.95, 9.54, 7.11], "O65": [7.15, 6.62, 11.25], "O68": [6.14, 3.14, 4.34], "O72": [10.78, 6.98, 2.89], "Ta78": [9.15, 4.09, 8.25], "Ta89": [9.82, 4.8, 1.01], "Ta97": [0.64, 8.3, 6.14], "Ta101": [7.41, 7.3, 9.54], "Ta105": [9.32, 6.21, 4.03], "Br106": [9.36, 6.49, 7.0]}}, {"charge": "−1", "unpaired_electrons": 0, "lowest_of_the_charges_tried_at_fermi_levels": "above 2.52 eV", "formation_energy_in_r2scan_ev": 3.52, "correction_included_in_hse06_ev": -0.15, "bonds_of_the_added_Br": "Ta at 2.71, Ta at 2.71, Ta at 3.02 Å", "unpaired_electrons_tried_in_either_method": [0], "starts": {"HSE06": 1, "r²SCAN": 12}, "largest_force_ev_per_angstrom": 0.031, "relaxed_positions_of_atoms_that_moved_over_0.15_angstrom": {"O1": [10.14, 3.0, 6.91], "O2": [6.53, 0.7, 2.94], "O3": [1.04, 6.75, 6.98], "O5": [0.62, 7.5, 9.7], "O9": [7.67, 3.73, 6.96], "O12": [6.87, 8.43, 2.03], "O13": [11.35, 10.02, 5.18], "O18": [3.23, 6.69, 11.21], "O19": [7.41, 5.47, 4.79], "O22": [10.92, 3.98, 2.35], "O24": [4.89, 9.74, 3.31], "O25": [5.64, 5.86, 6.46], "O26": [0.62, 3.03, 4.42], "O27": [3.02, 5.77, 8.45], "O28": [10.44, 6.19, -0.15], "O32": [1.62, 5.86, 3.24], "O33": [2.96, 7.91, 2.24], "O36": [8.83, 2.93, 9.44], "O37": [5.43, 6.17, 1.74], "O38": [9.95, 4.54, 4.64], "O39": [10.65, 8.99, 7.16], "O40": [4.67, 8.75, 12.24], "O43": [1.62, 4.72, 10.19], "O44": [5.33, 4.64, 10.86], "O45": [5.38, 7.32, 4.22], "O46": [7.05, 8.01, 7.5], "O47": [11.0, 7.35, 4.54], "O48": [8.41, 5.45, 2.31], "O51": [10.66, 3.35, -0.05], "O52": [1.76, 3.63, 1.2], "O53": [5.44, 7.04, 9.38], "O55": [10.88, 4.87, 8.64], "O56": [8.02, 5.63, 8.95], "O57": [1.89, 8.33, 4.57], "O59": [1.92, 9.45, 7.18], "O64": [9.55, 8.67, 1.0], "O65": [7.21, 6.69, 11.28], "O66": [0.39, 9.57, 2.78], "O68": [6.1, 3.18, 4.27], "O69": [1.32, 0.7, 3.15], "O72": [10.59, 6.51, 2.43], "Ta78": [9.12, 4.21, 8.2], "Ta86": [4.17, 5.87, 9.92], "Ta88": [6.53, 5.09, 0.67], "Ta89": [9.89, 4.97, 1.09], "Ta93": [5.02, 7.95, 2.4], "Ta96": [0.98, 7.72, 2.91], "Ta97": [0.67, 8.31, 6.01], "Ta101": [7.44, 7.35, 9.54], "Ta102": [2.83, 8.59, 11.85], "Ta105": [9.32, 6.21, 3.97], "Br106": [9.38, 6.44, 6.67]}}]}